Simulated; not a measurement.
{"formula": "YAlSi", "space_group": "Cmcm", "property": "Seebeck coefficient against doping and temperature", "of": {"carriers": "holes"}, "method": {"name": "Boltzmann equation at a constant relaxation time, on HSE06's bands with spin–orbit coupling, as our own script fitted them to its levels and r²SCAN's", "program": "The DFT code and BoltzTraP2 26.3.1", "known_error": "In our tests on five undoped semimetals at 300 K, it had the wrong sign in two, and missed the measured coefficients by 8 to 79 μV/K, while it gave another, Fe₂VAl, a false gap of about 1 eV. In later tests with the DFT code on ScAs and WSi₂, whose bands overlap by over 1 eV, it had the right signs, and missed their small coefficients by up to 7 μV/K. Our only test on a doped crystal whose bands overlap by over 0.1 eV in r²SCAN was Cu₃SbSe₄, which is really a semiconductor, and there it missed measured coefficients by up to 370 μV/K."}, "notes": ["Each mass is that of one parabolic band with as many holes and the same conductivity or Seebeck coefficient. Those are of the holes alone, and count the undoped crystal's own among them.", "The values without an axis are for grains of all orientations side by side.", "While one sign of carrier conducts, the coefficient depends on how the relaxation time changes with energy, and not on its length. The second set of values has scattering in proportion to the density of states, which in doped crystals missed measurements by more, nearly always falling short, and sometimes had the wrong sign. Among undoped semimetals it had the measured sign in CoSi, NbP, NbAs, TaAs and ScAs, but on r²SCAN's bands not in Fe₂VAl.", "Doping only moves the Fermi level in the static crystal's bands, which is crude at 10²¹ per cm³. Phonon drag and polarons are left out, and whether the crystal can be so doped or so heated isn't calculated."], "caution": "Some of these results are doubtful; see the notes after them.", "structure": {"cell": {"a": 3.986, "b": 10.328, "c": 5.709}, "sites": [["Y", "4c", 0, 0.3052, 0.25], ["Al", "4a", 0, 0, 0], ["Si", "4c", 0, 0.5985, 0.25]], "relaxed_in": "r²SCAN", "starting_structure": "a measured one from the Crystallography Open Database"}, "values": {"seebeck_coefficient_microvolt_per_K": null}, "ground_state": {"method": "r²SCAN", "program": "dft", "energy_above_hull_meV_per_atom": 0, "magnetic_order": "none"}, "notes_on_the_results": {"notes": ["The interpolation misses further points by about 15 meV, which is more than our check allows. So the figures are only a guide, and aren't counted as this crystal's values.", "The bands are r²SCAN's, corrected by a fit to HSE06's own levels at 110 k-points. Near the edges the fit misses a point that is left out of it by about 20 meV, on average.", "The bands have an overlap of 1.97 eV, against an overlap of 1.69 eV in r²SCAN with spin–orbit coupling. A narrow gap or an overlap can change much with the method, and these results with it.", "Within 0.3 eV of their top, the valence bands have maxima at a point near k = (0, 0.75, 0.14) (4 valleys). Here k is in the reciprocal axes of the conventional cell. Valleys with a barrier of under 15 meV between them count as one.", "BoltzTraP2 interpolated the bands from 841 k-points that symmetry leaves distinct, and misses further points in and around the overlap by about 15 meV.", "If the real crystal has a gap, even HSE06 may leave it too narrow or closed, since the structure was relaxed without one, which can move the bonds that set it.", "The undoped crystal's own electrons and holes change the coefficient by 10 μV/K or more up to 10²¹ per cm³ at 300 K, up to 10²¹ at 600 K and up to 10²¹ at 900 K, and the second set's often at heavier doping and lower temperature too. Those values hang on the overlap, and on giving electrons and holes the same relaxation time.", "The undoped values hang on the overlap, and the coefficient above all on the assumption that electrons and holes have the same relaxation time.", "The highest power factor is sought among the dopings of 10¹⁷ to 10²¹ per cm³ that give the coefficient the carriers' own sign, and leave the Fermi level within 0.5 eV of the overlap. At 300, 600 and 900 K it is still rising at one of those limits. At 300, 600 and 900 K its coefficient is under 100 μV/K in size, so the carriers' own conduction of heat would leave a poor thermoelectric."]}, "run_times": {"this_property": ["r²SCAN+SOC single point with band energies, 9 runs (6 atoms, 480 k-points): from 8 s (bands at 22 k-points) to 23 s (bands at 264 k-points) on 16 vCPUs (AMD EPYC), summing to 2.0 min.", "Gaussian-process model of a hybrid's correction to the bands, 5 runs: 1 to 2 s each on 4 vCPUs, summing to 6 s.", "HSE06+SOC single point with band energies, 4 runs (6 atoms, 72 k-points, light settings): from 3.8 min (bands at 20 k-points) to 6.7 min (bands at 28 k-points) on 16 vCPUs (AMD EPYC), summing to 19 min.", "BoltzTraP2, band interpolation and Boltzmann transport (6 atoms, 11 bands, 841 irreducible k-points): 38 s on 4 vCPUs (AMD EPYC).", "BoltzTraP2, band interpolation and search for valleys (6 atoms, 11 bands, 841 irreducible k-points): 25 s on 4 vCPUs (AMD EPYC).", "Together these used 5.8 vCPU-hours."]}}